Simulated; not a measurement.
{"formula": "WO3", "space_group": "P2_1/c", "property": "point defect", "of": {"defect": "As on W's site"}, "method": {"name": "HSE06 supercell at one k-point, with the atoms relaxed from where r²SCAN left them after a search in PBEsol, and corrected for its size", "program": "VASP 6.6.1, with our DFT code for the band gap and the permittivities, and pydefect 0.10.1 for the correction", "known_error": "Only two deep acceptors' levels were checked, which were 0.06 and 0.13 eV deeper than measured; those tests had no relaxation in the hybrid. This method failed a later check on impurities of many sorts, though it would have passed without the cases in Ge. It missed 11 of 52 measured levels, and we allowed at most a fifth. With each missed one put at a band edge, it was off by 17% of the gap on average, and a guess of mid-gap by 24%. That leaves out 54 more, which it hadn't settled or hadn't been run for. Of the 33 in hosts other than Ge it missed 2, and was off by 9%, against that guess's 24%."}, "notes": ["Charges from +3 to −1 were calculated, in a supercell of 64 atoms whose images lie 10.4 Å apart. There, at one mean-value k-point, away from Γ, VASP relaxed 59 defect structures with PBEsol, and then, with r²SCAN, the best at each charge that the defect held. A relaxation stops, often at its first step in the second functional, once it is predicted to gain under 4 meV more in the first or 8 meV in the second, and that gain is counted. One that runs out of steps may have up to 50 meV left. The size correction (after Kumagai and Oba) uses a static permittivity of 10 to 60 by axis.", "The remaining notes are on the crystal's structure and ground state.", "The gap in r²SCAN is typically 20 to 30% too narrow, by our tests."], "caution": "Some of these results are doubtful; see the notes after them.", "values": {"stable_charges": null, "transition_levels": null}, "structure": {"cell": {"a": 5.285, "b": 5.193, "c": 7.742, "beta": 91.37}, "sites": [["W", "4e", 0.2458, 0.2351, 0.2139], ["O", "4e", 0.0395, 0.5372, 0.2827], ["O", "4e", 0.2482, 0.1849, 0.4941], ["O", "4e", 0.4687, 0.5315, 0.7173]], "relaxed_in": "r²SCAN", "starting_structure": "a calculated one from the Materials Project"}, "ground_state": {"method": "r²SCAN", "program": "our DFT code", "energy_above_hull_meV_per_atom": 0, "magnetic_order": "none"}, "notes_on_the_results": {"notes": ["VASP then relaxed the perfect cell and five of the defect's structures in HSE06, on the same lattice. The perfect cell's atoms moved by up to 0.06 Å, which gained 0.16 eV, and the defect's structures were given the same moves beforehand. The valence-band top is the perfect cell's highest level, moved by r²SCAN's step from its k-point to the true top. The gap of 3.08 eV is HSE06's by our DFT code on r²SCAN's structure, less the 0.01 eV by which relaxing narrowed it at the cell's k-point. These values leave out spin–orbit coupling, which narrows the ground state's gap by 0.02 eV.", "With r²SCAN, VASP also ran the states that are stable or nearly so in a larger supercell, of 160 atoms whose images lie 13.9 Å apart, but not every run there finished and came to rest. So they all keep the first cell's energies.", "Its levels in HSE06 aren't settled, since the perfect crystal itself may gain in that hybrid, on r²SCAN's lattice, by the distortion that the defect sets off.", "Counting from the valence-band top, the study from r²SCAN's energies, in HSE06's gap of 3.09 eV on r²SCAN's structure, has (+3/+2) at 0.41 eV; (+2/−1) at 1.16 eV. Not all of that study's levels are settled.", "These further numbers aren't settled. By HSE06's own states, at +3, +2, +1, 0 and −1, (+3/+2) lies 0.92 eV above the valence-band top, and (+2/−1) lies 1.23 eV above the valence-band top.", "This defect has settled charges or levels only in r²SCAN, so no other functional confirms them."]}, "run_times": {"this_property": ["Our DFT code, r²SCAN single point (16 atoms, 48 k-points): 5 s on 4 vCPUs (AMD EPYC).", "Our DFT code, HSE06 single point with band energies (16 atoms, 48 k-points, bands at 4 k-points): 72 s on 16 vCPUs (Intel Xeon).", "Our DFT code, r²SCAN single point with band energies (16 atoms, 96 k-points, bands at 4 k-points): 7 s on 4 vCPUs (AMD EPYC).", "Our DFT code, r²SCAN DFPT Γ-point phonons, permittivity and Born charges with their ground state (16 atoms, 72 k-points, further k-points of its own for the field's response): 84 s on 16 vCPUs (Intel Xeon).", "pydefect, finite-size charge corrections, 68 runs: 1 to 5 s each on 4 vCPUs (AMD EPYC), summing to 2.7 min.", "Its runs, timed or not, include those on the perfect crystal, and the semilocal search for the defect's structures."]}}